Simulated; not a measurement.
{"material": "amorphous Si₄₆Al₃₅Ca₁₉ oxynitride with 32% N", "family": "silicate glasses and oxynitrides", "design": {"base": "Si", "second": "Al", "second_percent": 35, "third": "Ca", "third_percent": 19, "fourth": null, "fourth_percent": 0, "nitrogen": 32}, "nominal_atomic_percent": {"Al": 14.53, "Ca": 7.89, "N": 18.72, "O": 39.78, "Si": 19.09}, "method": "The learned potential PET-MAD-S 1.6 cooled 6 melts of about 100 atoms (starting temperature 3900 to 4300 K) at 85 to 94 K/ps, with its pressure corrected to DFT's, to 45% of their starting temperature, and then to 300 K in a few ps. r²SCAN+rVV10 then relaxed each glass's atoms and volume at 0 K. Springs kept the hot anions from pairing. So fast a quench leaves more disorder than a real glass has, and the composition may really crystallise or unmix. VASP then calculated the cells in r²SCAN+rVV10 at one k-point, without spin. A cell counts as relaxed if no force is over 0.15 eV/Å. A learned potential proposes how the ions follow a strain or a field, and directions in which it slides are pinned. That can leave one cell's modulus a fifth too high. The moduli are Voigt's averages, an upper bound. Neighbours are counted within 1.32 times the cation's usual distance to its three nearest anions, and their means are over the cations. The mean bond length averages each kind of bond's median. The formation energy is from the elements' crystals and molecules, whose runs had their own cutoff and k-meshes, with no correction. The electrons' responses are plain r²SCAN's. The spectrum is of independent electrons on a finer mesh, with the empty bands raised by HSE06's shift. Tauc's line is fitted where α is 30,000 to 200,000 per cm, and no gap is given where it ends well below the cells' lowest transitions. The index is at 633 nm, from ε∞ in a finite field, with that spectrum's dispersion.", "check_against_measurements": {"summary": "Against measurements on dense films and bulk glasses of oxides and oxynitrides, this method's mean error, and its root-mean-square error in a change, were: density 1% low and 5% (45 cases); Young's modulus 18% low and 21% (29 cases); index 1% high and 3% (34 cases); dielectric constant κ 3% low and 37% (76 cases); Tauc gap 13% low and 23% (31 cases, and 1 with no value). Over amorphous materials of all sorts, they were 1% high and 2% for 50 bond lengths, and 1% high and 13% for 53 coordination numbers. No formation energy or thermal conductivity was compared.", "properties": {"density": {"bar": "met", "least_change_taken_as_resolved": "12%"}, "Young's modulus": {"bar": "missed, with an error in a change of 21% (23% among films), against a bar of 11% and 64% for predicting no change", "least_change_taken_as_resolved": "26%"}, "refractive index": {"bar": "missed, with an error in a change of 4.1% among films, against a bar of 3.5% and 19% for predicting no change", "least_change_taken_as_resolved": "7%"}, "dielectric constant κ": {"bar": "missed, with an error in a change of 37% (45% among films), against a bar of 15% and 90% for predicting no change", "least_change_taken_as_resolved": "45%"}, "Tauc gap": {"bar": "missed, with an error in a change of 23%, against a bar of 9% and 39% for predicting no change", "least_change_taken_as_resolved": "26%"}, "mean bond length": {"bar": "missed, with an error in a change of 2.7% among films, against a bar of 2% and 22% for predicting no change", "least_change_taken_as_resolved": "4%"}, "mean coordination number": {"bar": "missed, with an error in a change of 13% (15% among films), against a bar of 10% and 69% for predicting no change", "least_change_taken_as_resolved": "17%"}}}, "density_g_per_cm3": {"mean": 2.827, "standard_error": 0.046, "cells": 6}, "youngs_modulus_gpa": {"mean": 115.65, "standard_error": 6.423, "cells": 6}, "refractive_index": {"mean": 1.76, "standard_error": 0.005, "cells": 4}, "static_dielectric_constant": {"mean": 8.945, "standard_error": 0.419, "cells": 4}, "tauc_gap_ev": {"mean": 5.152, "standard_error": 0.061, "cells": 4}, "mean_coordination": {"mean": 4.538, "standard_error": 0.031, "cells": 6}, "mean_bond_length_angstrom": {"mean": 1.935, "standard_error": 0.008, "cells": 6}, "formation_energy_ev_per_atom": {"mean": -2.483, "standard_error": 0.009, "cells": 6}, "reuss_lower_bound_on_youngs_modulus_gpa": 105.335, "neighbours": {"Al": {"N": {"number": 1.5, "median_distance_angstrom": 1.872}, "O": {"number": 2.682, "median_distance_angstrom": 1.785}}, "Ca": {"N": {"number": 1.638, "median_distance_angstrom": 2.582}, "O": {"number": 4.83, "median_distance_angstrom": 2.43}}, "N": {"Al": {"number": 1.179, "median_distance_angstrom": 1.872}, "Ca": {"number": 0.688, "median_distance_angstrom": 2.582}, "Si": {"number": 1.768, "median_distance_angstrom": 1.718}}, "O": {"Al": {"number": 0.987, "median_distance_angstrom": 1.785}, "Ca": {"number": 0.95, "median_distance_angstrom": 2.43}, "Si": {"number": 1.088, "median_distance_angstrom": 1.647}}, "Si": {"N": {"number": 1.737, "median_distance_angstrom": 1.718}, "O": {"number": 2.281, "median_distance_angstrom": 1.647}}}, "spectrum": {"note": "Near and below the gap it includes the defect states that so fast a quench leaves.", "photon_energy_ev": [4.2, 4.7, 5.2, 5.7, 6.2, 6.7, 7.2, 7.7, 8.2], "epsilon_2": [0.006, 0.019, 0.054, 0.133, 0.331, 0.638, 0.968, 1.424, 1.943]}, "notes_on_the_results": {"remarks": ["HSE06's highest filled and lowest empty levels at Γ, which may be a defect's, lie 4.28, 4.53, 3.54, 4.09 eV apart in the cells. It puts the six levels on each side of the gap 1.03 eV further apart, on average, than r²SCAN does.", "Tauc's line is fitted to the cells' mean r²SCAN spectrum of independent electrons, raised by that much, where α is 30,000 to 200,000 cm⁻¹. α first reaches 10,000 cm⁻¹ at 5.45 eV and 100,000 cm⁻¹ at 6.70 eV.", "The cells' own indices are 1.770, 1.746, 1.764, 1.761, and those cells' mean density is 2.898 g/cm³."]}, "run_times": ["melt and quench on the learned potential PET-MAD-S 1.6 (with VASP's single points, to correct its pressure), 6 runs (97 to 101 atoms): 5,399 to 7,620 s each on 4 vCPUs (AMD EPYC, Intel Xeon).", "r²SCAN+rVV10 relaxation in VASP, 6 runs (97 to 101 atoms): 286 to 587 s each on 16 vCPUs (AMD EPYC, Intel Xeon).", "r²SCAN response to a field in VASP, 4 runs (99 to 101 atoms): 839 to 1,953 s each on 16 vCPUs (AMD EPYC, Intel Xeon).", "r²SCAN+rVV10 force constants in VASP, 4 runs (99 to 101 atoms): 468 to 1,291 s each on 16 vCPUs (AMD EPYC, Intel Xeon).", "r²SCAN+rVV10 elastic constants in VASP, 6 runs (97 to 101 atoms): 562 to 1,413 s each on 16 vCPUs (AMD EPYC, Intel Xeon).", "HSE06 levels in VASP, 4 runs (99 to 101 atoms): 160 to 707 s each on 16 vCPUs (AMD EPYC).", "r²SCAN optical spectrum in VASP, 4 runs (99 to 101 atoms): 376 to 1,486 s each on 16 vCPUs (AMD EPYC, Intel Xeon)."]}